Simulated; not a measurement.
{"material": "TaNiB", "space_group": "Cmcm (63)", "method": "Plane-wave PAW DFT in our DFT code, on a perfect, fully ordered crystal, which may really be disordered, or stable only at another pressure or temperature. The main method, r²SCAN, relaxed it at 0 K within its space group, and searched its primitive cell for a lower electronic or magnetic state. Its Fermi surface is in r²SCAN, PBEsol, LAK (the meta-GGA of Lebeda, Aschebrock and Kümmel), HSE06 and r²SCAN with spin–orbit coupling, all from that structure and any moments, with no further search. Spin–orbit coupling is left out unless it's named. The interpolated bands were cut into sheets at a row of energies, for a thermal mean at 295 K, and Chambers's formula was summed over the electrons' semiclassical orbits on them, without magnetic breakdown. Except in any section on phonons, the scattering isn't calculated. Every state is assumed to have either the same mean free path λ or the same relaxation time, whose size then cancels from the weak-field Hall coefficient.", "definitions": "The Hall tensor R is that of E = (R B) × J, and is negative for electrons. Its mean is a third of its trace. The Hall density is 1/|eR|, from that mean, and counts the carriers only for a single round pocket. ρλ is the resistivity times an equal path, and its mean is that of the mean conductivity. The Hall mobility is the size of the mean R over the mean resistivity, so in an anisotropic metal it mixes directions. It's left out where the anisotropy is extreme, or puts it above the mobility for every choice of axes. The ballistic conductance is per area of the named plane. x lies along a, y in the plane of a and b, and z at right angles to both.", "tests": "Our tests, as shares of a Hall tensor's largest component (or of 0.5e-10 m³/C, if that is more), for assumed scattering: in the main method, finer meshes and sheets moved about 4,000 metals' tensors at 0 K by a median 0.3%, about one in 100 by over 10%, and the worst by 56%. Our own sum over the triangles stands in for the orbits where the usual sheets failed, where ρλ differs over tenfold between directions, or where the tensors at 0 and 295 K lie very far apart. In PBEsol, VASP with BoltzTraP2 repeated 131 cells of up to 8 atoms within a median 2.5% for equal paths and 5% for equal times, though a tenth were over about 20% off, and the worst 73%. The finer settings moved the mean transverse magnetoresistance at 100 T nm by a median 0.3% of itself and up to 20%, where it's over 0.001%. HSE06's k-mesh is twice as coarse as the others', and neither it nor the phonons' meshes were tested.", "lab_check": "Our Hall coefficients missed their lab check, which was fixed beforehand for equal paths. In 15 nonmagnetic compounds at room temperature, two of them silicides and none an aluminide, the main method's differed from the measured ones by a median 59%, with one sign wrong, and 5 of 14 elements' signs were wrong too. For equal times the compounds' differed by 57%, with no sign wrong. With the phonons' own scattering they differed by 39%, with no sign wrong, in the 14 that gave a value. Most of the measurements are of films or were read off figures, and three doubtful ones were left out. Other studies of three of our worst misses, which we looked for only afterwards, differ from those used by up to tenfold and lie nearer to ours, so these figures may overstate our errors up to twofold.", "doubts": ["Some of these results are doubtful; see the notes after them."], "with_the_phonons'_scattering": {"method": "The linearised Boltzmann equation was solved at 295 K, at each functional's own 0 K lattice and without spin–orbit coupling, with harmonic phonons and their couplings from density-functional perturbation theory. It leaves out thermal expansion, anharmonicity, defects and all other scattering. The mean free path is ρλ over the resistivity, averaged over three axes.", "by_method": {"r²SCAN": {"Hall_coefficient_1e-10_m3_C": {"field along a": 4.77, "field along b": 0.008, "field along c": 2.26, "mean": 2.35}, "resistivity_uohm_cm": {"along a": 13.0, "along b": 67.3, "along c": 16.7, "mean": 19.8}, "mean_free_path_nm": 7.86, "Hall_mobility_cm2_V_s": 12.0, "cell_lengths_A": [3.266, 13.211, 3.053]}}, "the_resistivity's_lab_check": "This method missed its lab check. At room temperature the main method differed from the measured phonon-limited resistivities of 10 compounds by a factor of 1.6 on average (7 too low). Studies of one compound can differ by 70%. It differed from 16 less certain values, most of which include defects' resistance, by a factor of 1.9 on average (15 too low)."}, "Hall_coefficient_at_295_K_for_assumed_scattering_1e-10_m3_C": {"r²SCAN": {"equal_mean_free_paths": {"field along a": 1.72, "field along b": 3.8, "field along c": -1.6, "mean": 1.3}, "equal_relaxation_times": {"field along a": 3.32, "field along b": -0.321, "field along c": 0.276, "mean": 1.09}}, "PBEsol": {"equal_mean_free_paths": {"field along a": 1.46, "field along b": 3.58, "field along c": -2.2, "mean": 0.947}, "equal_relaxation_times": {"field along a": 2.56, "field along b": -0.366, "field along c": -0.351, "mean": 0.614}}, "LAK": {"equal_mean_free_paths": {"field along a": 2.26, "field along b": 4.08, "field along c": -0.471, "mean": 1.96}, "equal_relaxation_times": {"field along a": 4.67, "field along b": -0.141, "field along c": 1.53, "mean": 2.02}}, "HSE06": {"equal_mean_free_paths": {"field along a": 0.707, "field along b": 4.74, "field along c": 3.23, "mean": 2.89}, "equal_relaxation_times": {"field along a": 3.42, "field along b": -0.974, "field along c": 4.34, "mean": 2.26}}, "r²SCAN with spin–orbit coupling": {"equal_mean_free_paths": {"field along a": 2.34, "field along b": 4.05, "field along c": -1.1, "mean": 1.76}, "equal_relaxation_times": {"field along a": 4.99, "field along b": -0.452, "field along c": 1.24, "mean": 1.92}}}, "its_mean_for_equal_paths": {"sign": "All 5 methods with a value have it positive, though they share that assumption.", "range_across_methods_1e-10_m3_C": 1.94, "as_percent_of_their_mean_size": 110.0}, "from_that_mean": {"r²SCAN": {"sign": "as of holes", "Hall_density_1e22_per_cm3": 4.78, "Hall_density_per_atom": 0.525, "Hall_mobility_for_each_nm_of_path_cm2_V_s": 0.791}, "PBEsol": {"sign": "as of holes", "Hall_density_1e22_per_cm3": 6.59, "Hall_density_per_atom": 0.723, "Hall_mobility_for_each_nm_of_path_cm2_V_s": 0.589}, "LAK": {"sign": "as of holes", "Hall_density_1e22_per_cm3": 3.19, "Hall_density_per_atom": 0.35, "Hall_mobility_for_each_nm_of_path_cm2_V_s": 1.15}, "HSE06": {"sign": "as of holes", "Hall_density_1e22_per_cm3": 2.16, "Hall_density_per_atom": 0.237, "Hall_mobility_for_each_nm_of_path_cm2_V_s": 1.53}, "r²SCAN with spin–orbit coupling": {"sign": "as of holes", "Hall_density_1e22_per_cm3": 3.54, "Hall_density_per_atom": 0.389, "Hall_mobility_for_each_nm_of_path_cm2_V_s": 1.01}}, "by_band_in_r²SCAN_for_equal_paths": {"about": "The bands near the Fermi level, upwards in energy, but for those with next to no part. Two that a screw axis sticks together on a face of the zone count as one.", "bands": [{"percent_of_the_conductivity": 56.9, "part_of_the_mean_Hall_coefficient_1e-10_m3_C": 4.71}, {"percent_of_the_conductivity": 43.1, "part_of_the_mean_Hall_coefficient_1e-10_m3_C": -3.41}]}, "magnetoresistance": {"about": "The rise of the resistivity in a field, in % and to no finer than 0.001, for equal paths. It depends only on the field times the path. A mean is over fields and currents along x, y and z. These values have no lab check.", "transverse_mean": {"r²SCAN": {"100 T nm": 1.3, "1000 T nm": 45.0}, "PBEsol": {"100 T nm": 1.2, "1000 T nm": 44.0}, "LAK": {"100 T nm": 1.3, "1000 T nm": 46.0}, "HSE06": {"100 T nm": 1.6, "1000 T nm": 53.0}, "r²SCAN with spin–orbit coupling": {"100 T nm": 1.3, "1000 T nm": 48.0}}, "longitudinal_mean": {"r²SCAN": {"100 T nm": 0.5, "1000 T nm": 12.0}, "PBEsol": {"100 T nm": 0.47, "1000 T nm": 11.0}, "LAK": {"100 T nm": 0.52, "1000 T nm": 12.0}, "HSE06": {"100 T nm": 0.67, "1000 T nm": 15.0}, "r²SCAN with spin–orbit coupling": {"100 T nm": 0.4, "1000 T nm": 11.0}}, "in_r²SCAN_at_100_T_nm": {"field along x": {"current along x": 0.16, "current along y": 0.74, "current along z": 0.81}, "field along y": {"current along x": 1.5, "current along y": 0.94, "current along z": 2.6}, "field along z": {"current along x": 0.68, "current along y": 1.3, "current along z": 0.39}}}, "Fermi_surface": {"r²SCAN": {"rho_lambda_1e-16_ohm_m2": {"along a": 11.3, "along b": 42.8, "along c": 14.3, "mean": 16.5}, "mean_speed_1e5_m_s": 4.42, "ballistic_conductance_1e15_S_m2": {"(001)": 0.5, "(100)": 0.562, "(010)": 0.237, "(110)": 0.552, "(101)": 0.534, "(011)": 0.489, "(111)": 0.529}}, "PBEsol": {"rho_lambda_1e-16_ohm_m2": {"along a": 11.1, "along b": 40.1, "along c": 14.0, "mean": 16.1}, "mean_speed_1e5_m_s": 4.22, "ballistic_conductance_1e15_S_m2": {"(001)": 0.511, "(100)": 0.573, "(010)": 0.249, "(110)": 0.563, "(101)": 0.546, "(011)": 0.5, "(111)": 0.541}}, "LAK": {"rho_lambda_1e-16_ohm_m2": {"along a": 11.4, "along b": 48.2, "along c": 14.8, "mean": 17.0}, "mean_speed_1e5_m_s": 4.49, "ballistic_conductance_1e15_S_m2": {"(001)": 0.483, "(100)": 0.552, "(010)": 0.219, "(110)": 0.541, "(101)": 0.52, "(011)": 0.472, "(111)": 0.515}}, "HSE06": {"rho_lambda_1e-16_ohm_m2": {"along a": 13.7, "along b": 41.4, "along c": 16.4, "mean": 18.9}, "mean_speed_1e5_m_s": 5.28, "ballistic_conductance_1e15_S_m2": {"(001)": 0.442, "(100)": 0.477, "(010)": 0.231, "(110)": 0.47, "(101)": 0.455, "(011)": 0.432, "(111)": 0.451}}, "r²SCAN with spin–orbit coupling": {"rho_lambda_1e-16_ohm_m2": {"along a": 11.6, "along b": 45.1, "along c": 15.6, "mean": 17.4}, "mean_speed_1e5_m_s": 4.22, "ballistic_conductance_1e15_S_m2": {"(001)": 0.464, "(100)": 0.543, "(010)": 0.223, "(110)": 0.533, "(101)": 0.507, "(011)": 0.454, "(111)": 0.501}}}, "at_0_K": {"Hall_coefficient_1e-10_m3_C": {"r²SCAN": {"equal_mean_free_paths": {"field along a": 1.72, "field along b": 3.79, "field along c": -1.84, "mean": 1.22}, "equal_relaxation_times": {"field along a": 3.42, "field along b": -0.25, "field along c": 0.234, "mean": 1.13}}}, "largest_change_of_a_component_with_finer_meshes_and_sheets_in_r²SCAN": {"equal_mean_free_paths": {"1e-10_m3_C": 0.006, "percent_of_the_largest_component": 0.2}, "equal_relaxation_times": {"1e-10_m3_C": 0.002, "percent_of_the_largest_component": 0.0}}}, "copper_calculated_likewise": {"Hall_coefficient_at_295_K_1e-10_m3_C": {"with_the_phonons'_scattering": {"r²SCAN": -0.399, "PBEsol": -0.389, "RPBE": -0.477}, "equal_mean_free_paths": {"r²SCAN": -0.357, "PBEsol": -0.358, "LAK": -0.35, "HSE06": -0.375}, "equal_relaxation_times": {"r²SCAN": -0.452, "PBEsol": -0.453, "LAK": -0.444, "HSE06": -0.472}}, "transverse_magnetoresistance_at_100_T_nm_percent": {"r²SCAN": 0.027, "PBEsol": 0.027, "LAK": 0.027, "HSE06": 0.028}}, "structure_in_r²SCAN": {"conventional_cell": {"lengths_A": [3.2658, 13.2105, 3.0529], "angles_deg": [90.0, 90.0, 90.0]}, "primitive_vectors_A": [[1.6329, -6.6053, 0.0], [1.6329, 6.6053, 0.0], [0.0, 0.0, 3.0529]], "fractional_sites": [["Ta", 0.9012, 0.0988, 0.25], ["Ta", 0.0988, 0.9012, 0.75], ["Ni", 0.7042, 0.2958, 0.25], ["Ni", 0.2958, 0.7042, 0.75], ["B", 0.5355, 0.4645, 0.25], ["B", 0.4645, 0.5355, 0.75]]}, "notes_on_the_results": {"doubts": ["For a field along at least one axis, the Hall coefficient's sign depends on the scattering.", "In r²SCAN its bands' parts of the mean Hall coefficient for equal paths nearly cancel, so unequal scattering could change even its sign.", "In r²SCAN its ρλ differs 3.8-fold between directions, so a polycrystal's Hall coefficient can lie far from this mean."]}, "run_times": ["r²SCAN relaxation of the crystal, with a search for lower electronic states, in our DFT code (6 atoms): 145 s on 32 vCPUs (AMD EPYC).", "r²SCAN Fermi sheets at 295 K, with their orbits in a magnetic field, in our DFT code (6 atoms): 100 s on 16 vCPUs (AMD EPYC).", "r²SCAN Fermi sheets at 0 K, with their orbits in a magnetic field, in our DFT code, 2 runs (6 atoms): 49 to 66 s each on 16 vCPUs (AMD EPYC, Intel Xeon).", "PBEsol Fermi sheets at 295 K, with their orbits in a magnetic field, in our DFT code (6 atoms): 145 s on 16 vCPUs (AMD EPYC 9755).", "LAK Fermi sheets at 295 K, with their orbits in a magnetic field, in our DFT code (6 atoms): 109 s on 16 vCPUs (Intel Xeon).", "HSE06 Fermi sheets at 295 K, with their orbits in a magnetic field, in our DFT code (6 atoms): 352 s on 16 vCPUs (Intel Xeon).", "r²SCAN with spin–orbit coupling Fermi sheets at 295 K, with their orbits in a magnetic field, in our DFT code (6 atoms): 292 s on 16 vCPUs (AMD EPYC).", "r²SCAN phonons and their Hall coefficient, in our DFT code (6 atoms): 3,874 s on 32 vCPUs (AMD EPYC)."]}